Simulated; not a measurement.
{"formula": "Ti4MnSb2", "space_group": "I4/mcm", "property": "magnetic ordering temperature, exchange couplings and magnons", "method": {"name": "r²SCAN linear response, with a classical Monte Carlo", "program": "The DFT code and UppASD 6.0.2"}, "notes": ["The spins are turned slightly, with all the electrons free to relax, and the energy is mapped on E = −Σ J e·e over pairs of unit vectors, so a positive J favours parallel spins.", "The Curie–Weiss temperature is much rougher than an ordering temperature, and can have the wrong sign where couplings compete.", "A coupling's neighbours are the number of such pairs that an atom of its first site has, on average.", "The values leave out spin–orbit coupling.", "The remaining notes are on the crystal's structure and ground state.", "r²SCAN can give a metal moments that are too large, or that the real one lacks, and can choose the wrong order."], "caution": "Some of these results are doubtful; see the notes after them.", "values": {"curie_temperature_K": 494, "mean_field_temperature_K": 990, "curie_weiss_temperature_K": 990, "model_keeps_the_order": true, "magnon_bandwidth_meV": 363, "mean_spins_by_hirshfeld_partitioning_μB": {"Mn": 2.27}, "chief_couplings": [{"pair": "Mn–Mn", "distance_Å": 2.49, "neighbours": 2, "J_meV": 92.4}, {"pair": "Mn–Mn", "distance_Å": 4.98, "neighbours": 2, "J_meV": 23.4}, {"pair": "Mn–Mn", "distance_Å": 7.32, "neighbours": 4, "J_meV": 2.7}, {"pair": "Mn–Mn", "distance_Å": 7.48, "neighbours": 2, "J_meV": -4.9}, {"pair": "Mn–Mn", "distance_Å": 8.86, "neighbours": 8, "J_meV": 1.6}]}, "structure": {"cell": {"a": 10.359, "c": 4.985}, "sites": [["Ti", "16k", 0.0826, 0.2022, 0], ["Mn", "4a", 0, 0, 0.25], ["Sb", "8h", 0.1448, 0.6448, 0]], "relaxed_in": "r²SCAN", "starting_structure": "a calculated one, made by putting other elements into a structure from the Materials Project or the Crystallography Open Database and relaxing it with the learned potential PET-OMat"}, "ground_state": {"method": "r²SCAN", "program": "dft", "energy_above_hull_meV_per_atom": 24, "magnetic_order": "ferrimagnetic"}, "notes_on_the_results": {"notes": ["In this calculation it is a metal. The moment on Ti (0.77 μB) counts as induced, and not as a spin. Induced moments are by Hirshfeld's partitioning. The spins of Mn are given the atoms' own moments, by Hirshfeld's partitioning, since the DFT code's figure for the moment that turns with each is much smaller, or of the other sign. The magnons depend on that choice, and are rough.", "All of one atom's couplings add up to: Mn +256 meV. The model fades them out between 12 and 24 Å, and each sum is of the faded ones, though the chief couplings are given whole.", "In the model this order is stable against every small turn, so no spiral, canting or other order lies lower.", "The magnons are from linear spin-wave theory without anisotropy, and the stiffness D of ħω = Dq² is 1360 meV Å², the geometric mean of three principal values that run from 1200 to 1900. That is an exchange stiffness A of 3.8 pJ/m. The stiffness is for the crystal's own net moment, which is 0.41 times the sum of the model's spins. With the two so far apart, neither stiffness is given as a value. The higher magnons would be broadened by the electrons' spin flips.", "The response is on a k-mesh of 360 points, with a smearing of 0.1 eV.", "A metal's distant couplings converge slowly. In our test on 142 metals of up to 16 atoms, by the force theorem, a k-mesh 1.5 times as fine, with the couplings faded out by 36 Å, changed the mean-field temperature by a median 1%. It changed those stiffnesses and magnon speeds that we would give as values by a median 3%, and one in ten by over 14%, and it reversed the order's stability against small turns in 9 of the metals."]}, "run_times": {"this_property": ["r²SCAN single point (14 atoms, 81 k-points, spin-polarised, light settings): 21 s on 4 vCPUs (AMD EPYC).", "r²SCAN single point with exchange couplings (14 atoms, 360 k-points, spin-polarised): 18 min on 8 vCPUs (Intel Xeon).", "UppASD, classical Heisenberg Monte Carlo temperature scan with the model's ground state and spin waves (2 spins and 446 couplings per cell, supercells of some thousands of spins): 3.6 min on 2 vCPUs (Intel Xeon).", "Together these used 2.5 vCPU-hours."]}}